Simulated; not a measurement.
{"formula": "TiNiCu2", "space_group": "F-43m", "property": "orbital make-up of the electronic states", "method": {"name": "r²SCAN, with Löwdin's projections of the states", "program": "our DFT code", "known_error": "In our tests on 61 crystals, our DFT code and VASP agreed within 0.05 eV on a centre and 1 point on a share nine times in ten, but another choice of orbitals often changes a share by 10 to 60% of itself, and typically moves a centre by 0.1 eV, or by 0.3 for an early metal's d and 0.7 for a metal's p."}, "notes": ["Our DFT code projects the states on free atoms' orbitals, made orthogonal by Löwdin's method, and our own script averages over energy, so counts and shares are approximate.", "A shell's centre is the mean energy of the middle 80% of its filled states, over all its element's atoms, and its marks are the means around their 10% and 90% points. Its count includes its share of the bonds, so a formally empty shell has one too.", "Energies are from the Fermi level, and states are counted down to −12 eV, or −17 for Ti 3d. A shell may have gaps between its marks, so its centre is a mean and needn't be a level. Weight in a distant band can pull a mark far out, and the centre too.", "Densities of states are of both spins, and are converged to about 5%, except beside narrow peaks and in dips. Those at the Fermi level are averaged over about 0.1 eV, so beside a steep edge they take in its tail.", "The rest of the states lies in shells that aren't named, such as most elements' outer s, or in no orbital, as between the atoms. Most metals' empty p shells aren't projected on, so their neighbours' counts and shares take in part of that weight."], "structure": {"cell": {"a": 5.812}, "sites": [["Ti", "4a", 0, 0, 0], ["Ni", "4c", 0.25, 0.25, 0.25], ["Cu", "4b", 0.5, 0.5, 0.5], ["Cu", "4d", 0.75, 0.75, 0.75]], "relaxed_in": "r²SCAN", "starting_structure": "a calculated one from the Open Quantum Materials Database"}, "values": {"filled_shells": {"Ti 3d": {"electrons_per_atom": 3.0, "centre_eV": -2.31, "lower_mark_eV": -4.8, "upper_mark_eV": -0.2}, "Ni 3d": {"electrons_per_atom": 8.9, "centre_eV": -2.01, "lower_mark_eV": -3.6, "upper_mark_eV": -1.0}, "Cu 3d": {"electrons_per_atom": 9.7, "centre_eV": -3.35, "lower_mark_eV": -4.5, "upper_mark_eV": -1.9}}, "states_at_the_fermi_level_per_eV_per_atom": 0.77, "mean_states_per_eV_per_atom_in_ranges_from_the_fermi_level": {"−1.5 to 0 eV": 1.05, "−0.3 to 0 eV": 0.79, "0 to 0.3 eV": 0.81, "0 to 1.5 eV": 0.6}, "shares_at_the_fermi_level_percent": {"Ti 3d": 48, "Ni 3d": 20, "Cu 3d": 9, "the rest": 23}, "states_at_the_fermi_level_per_eV_per_atom_of_its_element": {"Ti 3d": 1.46, "Ni 3d": 0.62, "Cu 3d": 0.14}}, "ground_state": {"method": "r²SCAN", "program": "our DFT code", "energy_above_hull_meV_per_atom": 82, "magnetic_order": "none"}, "notes_on_the_results": {"notes": ["Within 1.5 eV of the Fermi level the density of states, per eV and atom and averaged over about 0.1 eV, is highest (3.30) at −1.45 eV. It stays above half of that from −1.63 to −1.23 eV, which reaches beyond those 1.5 eV. Within 1.5 eV of the Fermi level it is lowest (0.24) at +0.90 eV."]}, "run_times": {"this_property": ["Our DFT code, r²SCAN single point with density of states (4 atoms, 11×11×11 k-mesh, 20×20×20 k-mesh for the density of states): 14 s on 4 vCPUs (AMD EPYC)."]}}